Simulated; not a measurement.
{"formula": "PrB6", "space_group": "Pm-3m", "property": "relaxed structure and ground state", "method": {"name": "rVV10", "program": "VASP 6.6.1", "in_general": "The crystal is relaxed with density functional theory in VASP, a plane-wave PAW code, using rVV10, a nonlocal van der Waals functional, with spin. DFT starts from a learned potential's guess (PET-MAD or PET-OMat) where that lies near the starting structure, and from the starting structure too where the guess goes far. A few collinear magnetic orders are tried wherever a moment survives, and the relaxation keeps the starting symmetry unless such an order lowers it. All this is at 0 K, for perfectly ordered crystals, without zero-point energy, spin–orbit coupling or a Hubbard U. VASP gives the energies, forces and stresses, and our own optimiser moves the atoms and the cell, with the stress corrected for the finite cutoff.", "caveats": ["Holding 4f in the core can leave false steps in formation energy against La and Lu, which keep it in the valence. We haven't measured them in rVV10. A frozen 4f shell overstates the lanthanides' contraction. In our r²SCAN tests against measured cells, insulators' volumes were typically 2% too large with Pr or Nd and 1 to 2% too small with Dy to Tm, against 0.5% too large with Y, La or Lu.", "Our PAW files hold the 4f electrons of Pr in the core, as those of a trivalent ion, so its 4f moments and levels are left out unless a method treats that shell by name."]}, "notes": ["Pr is calculated as trivalent, with its 4f electrons held in the core, so their moment and levels are left out.", "Holding 4f in the core can leave false steps in formation energy against La and Lu, which keep it in the valence. We haven't measured them in rVV10. A frozen 4f shell overstates the lanthanides' contraction. In our r²SCAN tests against measured cells, insulators' volumes were typically 2% too large with Pr or Nd and 1 to 2% too small with Dy to Tm, against 0.5% too large with Y, La or Lu."], "structure": {"cell": {"a": 4.152}, "sites": [["Pr", "1a", 0, 0, 0], ["B", "6f", 0.2001, 0.5, 0.5]], "relaxed_in": "rVV10", "starting_structure": "a measured one from the Crystallography Open Database", "before_relaxation": {"space_group": "Pm-3m", "cell": {"a": 4.121}, "sites": [["Pr", "1a", 0, 0, 0], ["B", "6f", 0.207, 0.5, 0.5]]}}, "values": {"volume_Å3_per_atom": 10.22, "density_g_per_cm3": 4.77, "formation_energy_eV_per_atom": -0.476, "band_gap_eV": 0.0, "magnetic_order_without_4f_moments": "none"}, "measured": ["Measured at an unlisted temperature: a = 4.121 Å (Wyckoff, The Structure of Crystals, supplement to the second edition, 1935; COD 5910067). Cells that old were often given in kX units, and so may be 0.2% too short. The relaxed volume is 2.3% larger. In the measured cell, the relaxed fractional coordinates put every atom within 0.03 Å of its measured place."], "notes_on_the_results": {"notes": ["Relaxed PrB₆: space group Pm-3m, 7 atoms in the primitive cell, 10.22 Å³ per atom, 4.77 g/cm³", "Neighbours: Pr has 24 B at 3.05 Å. B has 5 B (1 at 1.66 and 4 at 1.76 Å) and 4 Pr at 3.05 Å.", "Formation energy: −0.476 eV per atom, from double hcp Pr (space group P6_3/mmc) and α-rhombohedral B (space group R-3m).", "Magnetism: no moments survive from a start with parallel spins. Pr's 4f moment is left out, since its 4f electrons are held in the core.", "Band gap (rVV10): none, so it is a metal. The density of states at the Fermi level, averaged over about 0.1 eV, is 0.11 per eV per atom."]}, "run_times": {"this_calculation": ["VASP, rVV10 single point, 2 runs (7 atoms): 10 s (54 k-points, spin-polarised, light settings) and 21 s (686 k-points) on 16 vCPUs (Intel Xeon).", "The learned potential PET-OMat, finite-difference Hessian to precondition DFT's relaxation (7 atoms): 13 s on 4 vCPUs (AMD EPYC).", "VASP, rVV10 relaxation (7 atoms, 256 k-points, 3 steps): 29 s on 16 vCPUs (AMD EPYC).", "VASP, rVV10 single point with band energies (7 atoms, 686 k-points, bands at 78 k-points): 20 s on 16 vCPUs (AMD EPYC).", "Together these used 22 vCPU-minutes."]}}